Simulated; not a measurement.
{"formula": "TiZnAl2", "space_group": "P4/mmm", "property": "optical response and colour of a metal", "method": {"name": "r²SCAN", "program": "dft", "known_error": "In our tests on 21 metals, its reflectance near 633 nm missed the measured one by 4 percentage points in the median, but by 19 to 28 in copper, TiN and AuAl₂, and in an earlier test by 38 in VN."}, "notes": ["The spectrum is that of independent particles, without local fields or spin–orbit coupling. The free electrons' damping isn't calculated, but taken as 0.1 eV. The transitions between bands are smeared by 0.1 eV, and their lifetimes, which would smooth peaks and dips, are left out.", "A reflectance is a flat surface's at normal incidence, and the colour is that of its mirror reflection in daylight. They and ε are means over polarisations. The film is free-standing and has that mean ε, and the sunlight is AM1.5G. The sphere is far smaller than the wavelength, and a value for a range is a mean over photon energy.", "The lowest plasmon is taken as the first energy at which ε₁ rises through zero with an ε₂ under 2, or under 5 if that zero is sharp. The strongest peak of energy loss can lie far higher. Over 8 eV ε₁ often grazes zero, so the plasmon can be many eV wide, and another zero could have counted. Its energy hasn't been tested against measurement."], "structure": {"cell": {"a": 3.947, "c": 3.862}, "sites": [["Ti", "1a", 0, 0, 0], ["Zn", "1c", 0.5, 0.5, 0], ["Al", "2e", 0, 0.5, 0.5]], "relaxed_in": "r²SCAN", "starting_structure": "a calculated one from the Materials Project"}, "values": {"unscreened_plasma_energy_of_free_electrons_eV": 5.13, "least_unscreened_plasma_energy_over_polarisations_eV": 5.0, "polarisation_of_plasmon_and_onset": "none, as they are those of the mean ε", "lowest_plasmon_eV": 16.08, "interband_onset_eV": null, "reflectance_percent": {"450 nm": 48, "550 nm": 55, "633 nm": 50, "650 nm": 50}, "permittivity_at_633_nm": {"ε1": 9.4, "ε2": 23}, "interband_ε2": {"0.5 eV": 13, "0.75 eV": 11, "1 eV": 12, "1.25 eV": 15, "1.5 eV": 18, "2 eV": 23, "3 eV": 12, "5 eV": 18}, "colour_CIELAB": {"L*": 78, "a*": -5, "b*": 6, "C*": 8}, "sunlight_absorbed_by_an_opaque_piece_percent": 47, "daylight_through_a_10_nm_film_percent": 19, "width_of_hyperbolic_range_eV": 0.0, "absorption_of_a_small_sphere_in_water_um2_per_um3": {"400 to 700 nm": 14, "700 to 1350 nm": 6.1}, "mean_interband_ε2_from_800_to_2500_nm": 14}, "ground_state": {"method": "r²SCAN", "program": "dft", "energy_above_hull_meV_per_atom": 0, "magnetic_order": "none"}, "notes_on_the_results": {"notes": ["The free electrons' plasma energy is 5.13 eV (5.0 across c and 5.4 along c). The mean ε₁ first rises through zero at 1.03 eV, but with an ε₂ of 15 that is too damped to count as a plasmon. The lowest zero that is sharp, or has little loss, is the plasmon at 16.08 eV.", "Up to 8 eV, the mean ε₂ of the transitions between bands has local peaks of 24 at 2.2 eV and 20 at 4.8 eV. It is already over 1 at 0.3 eV, the lowest energy that is looked at, so no onset is given. A clear window, in which it stays under 1 just above the plasmon, is looked for only where the plasmon lies under 5 eV.", "At 633 nm, by axis, ε is 10 + 27i across c and 7.2 + 14i along c. Depending on the polarisation, it reflects 54% across c and 43% along c, a contrast of 11 points.", "Between 0.5 and 5 eV, a small sphere of it in water absorbs with its most prominent peak at 3.92 eV, where its cross-section for each volume is 24 μm² per μm³ and ε is 3.9 + 12i for the polarisation that absorbs most. By 5 eV that cross-section has risen further, to 30. The sphere's plasmon needs ε₁ near −3.5 and a small ε₂.", "From 2.31 eV to 2.42 eV, ε₁ is negative for one polarisation and positive for another, and that is the widest of several such stretches. But to count as hyperbolic it has to be larger in size than ε₂ in both, and no such range is 0.05 eV wide. Within that stretch it comes nearest at 2.37 eV, where ε is −1.1 + 22i across c and 1.3 + 21i along c."]}, "run_times": {"this_property": ["r²SCAN single point with independent-particle optics (4 atoms, 972 k-points, 41 bands, k·p interpolation between the k-points): 41 s on 4 vCPUs (AMD EPYC)."]}}